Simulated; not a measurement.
{"material": "amorphous SiO₂/largely crystalline HfO₂ with an oxide layer of 75% Ba and 25% V", "family": "dipole layers between amorphous silica and largely crystalline hafnia", "design": {"dopant": "V", "codopant": "Ba", "share": 75}, "added_cations_1e14_per_cm2": {"Ba": 5.44, "V": 1.81}, "method": "Learned potentials made this structure. NEP89 quenched the two films, and PET-MAD relaxed them, and then, with every mass set to 25 u, melted the middle of the stack at 5000 K, held it at 3200 K for 4.5 ps, cooled it to 1400 K in 9 ps and then to 100 K, and relaxed it. r²SCAN at 500 eV (PAW, Γ point, dipole correction) then relaxed it for up to 12 steps, towards 0.12 eV/Å. Atoms tagged 0 stayed where the potentials put them, and those tagged 2 moved as one body. The undoped stacks' and crystalline oxides' values were calculated beforehand in the DFT code, with the same PAW files. A threshold shift is the vacuum step of a blank, which is the same stack with a layer of HfO₂, less this stack's.", "check_against_measurements": "This method missed its check: for six elements, differences between mean shifts were 0.32 V off, where 0.25 was allowed and predicting no change gives 0.44. That supports a large change's direction, and not its size. The other quantities are unchecked. No measured shift was compared for Ba. No measured shift was compared for V.", "limits": "There is no silicon channel, gate metal or fixed charge, and the layer was put at the interface by hand. The potentials have no explicit long-range electrostatics. PET-MAD's energies favour large dipoles more than r²SCAN's do, so it probably exaggerates differences between layers. The slab's free faces can set its gap. The melt's height is fixed by an assumed volume for each oxide, which the added thickness mostly repeats.", "note": "This is one small glass. Its step scatters from glass to glass by 0.6 to 1.2 V, depending on the layer, so only the mean of many is a prediction. A state's shares are as the DFT code divides it among the atoms, and another division would give other shares.", "zero_of_the_shifts": "The blank only adds HfO₂ to HfO₂, which should shift nothing, yet its vacuum step lies 0.26 ± 0.05 V from that of the stack with no layer, for an unknown cause. So the zero of these shifts is unsure by about that much, and those from the blank were mostly more negative than the measured ones.", "threshold_shift_of_all_cells_V": {"mean": -1.229, "standard_error": 0.091, "cells": 128, "mean_from_the_stack_with_no_layer": -0.965}, "r2SCAN": {"vacuum_step_hafnia_less_silica_eV": -0.422, "slab_gap_eV": 2.19, "highest_filled_state_shares": {"O": 0.94, "Si": 0.0, "Hf": 0.05, "Ba": 0.0, "V": 0.0}, "lowest_empty_state_shares": {"O": 0.24, "Si": 0.0, "Hf": 0.02, "Ba": 0.0, "V": 0.73}, "threshold_shift_V": -1.171, "largest_force_left_eV_per_angstrom": 0.117, "dopants": {"Ba": {"effective_coordination_number": 5.69, "oxygen_bond_angstrom": 2.769, "share_of_its_oxygens_on_Si": 0.48, "share_of_its_oxygens_on_Hf": 0.52}, "V": {"effective_coordination_number": 4.15, "oxygen_bond_angstrom": 1.738, "share_of_its_oxygens_on_Si": 0.12, "share_of_its_oxygens_on_Hf": 0.5}}, "Si_O_Si_bridges": 42, "oxygens_on_one_Si": 12, "O_O_bonds": 0}, "structure_from_the_learned_potentials": {"cell_angstrom": [10.5, 10.5, 30.0], "elements": "O O O Si O O Si O O Si Si Si O O Si Si O Si O Si O Si Si Si O O Si O Si O O O Si Si O O Si O O Si O O Si O O O O O O O O O O Si O Si Si O O Si O O O O O O O O Si O O O O O O O Hf Hf Hf Hf Hf Hf O Hf O Hf O O O O Hf O Hf O O O Hf O O Hf O O O O O O Hf Hf O O O O Hf Hf O O O O O O O O O O Hf O O O O O Hf Hf Hf Hf O Hf O Hf O O O O O Hf O Ba O Ba V O O O O O O Ba O O Ba V Ba O Ba", "tags": "1001000010000011101111011111001000101000010000101111001100011000011101012112222121111112122211222211221111112121212121112122212122112222121212211111111111111111111", "positions_angstrom": [[2.289, 8.223, 11.49], [1.394, 6.51, 7.616], [8.62, 4.161, 5.358], [1.278, 6.955, 11.253], [8.257, 10.079, 8.898], [5.277, 7.773, 5.83], [3.845, 8.242, 6.398], [9.301, 0.424, 6.796], [8.263, 8.278, 10.909], [4.896, 7.31, 9.108], [1.675, 0.043, 8.984], [8.517, 4.153, 8.486], [9.757, 8.275, 7.53], [2.667, 0.768, 7.947], [8.748, 9.81, 10.439], [7.042, 1.822, 11.239], [5.123, 2.38, 16.79], [6.628, 7.547, 6.684], [4.571, 5.985, 9.89], [3.444, 9.293, 11.034], [5.8, 1.434, 12.211], [9.016, 8.048, 15.028], [4.367, 3.67, 6.401], [6.43, 9.119, 15.261], [10.295, 9.857, 10.73], [7.61, 3.238, 11.861], [8.718, 4.411, 11.496], [4.668, 8.613, 10.219], [2.022, 5.938, 6.233], [6.277, 7.185, 8.251], [5.638, 10.027, 16.356], [3.202, 4.806, 6.266], [3.911, 0.792, 6.936], [8.727, 9.536, 7.447], [8.023, 0.548, 11.252], [3.847, 7.892, 8.002], [8.856, 7.374, 12.123], [3.892, 2.138, 5.978], [4.679, 3.568, 7.99], [0.535, 7.675, 8.336], [0.061, 2.708, 6.527], [6.565, 2.267, 9.742], [7.195, 4.681, 6.028], [7.486, 8.92, 6.616], [1.434, 8.998, 8.58], [0.747, 5.16, 5.516], [0.003, 7.195, 12.286], [3.81, 9.864, 6.155], [0.45, 6.962, 9.813], [10.201, 4.004, 11.84], [8.563, 8.243, 13.45], [3.939, 10.026, 12.408], [7.202, 4.192, 7.566], [10.064, 4.243, 6.178], [8.24, 5.85, 12.211], [4.368, 2.622, 15.299], [5.148, 2.332, 8.919], [7.341, 6.294, 5.967], [0.371, 0.977, 8.782], [5.075, 0.374, 13.211], [2.534, 0.002, 10.363], [2.702, 7.331, 5.644], [9.688, 4.899, 7.629], [8.979, 2.593, 8.603], [5.714, 4.137, 5.55], [2.058, 5.609, 11.599], [4.042, 2.575, 10.1], [8.412, 4.796, 9.926], [9.943, 1.676, 7.651], [6.115, 9.775, 13.813], [5.21, 1.019, 7.932], [0.584, 0.49, 17.59], [9.984, 0.885, 24.642], [6.531, 4.803, 21.022], [9.408, 7.374, 20.068], [1.235, 3.278, 22.626], [2.987, 4.696, 23.107], [1.235, 2.033, 24.214], [8.241, 7.278, 24.217], [4.08, 2.908, 18.546], [6.487, 4.697, 23.106], [8.017, 8.908, 20.346], [4.948, 9.82, 18.767], [0.742, 8.046, 20.552], [7.932, 1.754, 16.929], [4.551, 8.239, 17.306], [3.912, 7.252, 19.205], [8.246, 8.527, 22.634], [3.187, 4.811, 21.033], [1.236, 5.806, 22.827], [9.988, 9.942, 23.12], [1.238, 8.527, 22.634], [1.694, 0.69, 19.455], [9.915, 4.615, 20.966], [9.991, 8.574, 24.596], [2.986, 8.576, 24.59], [8.236, 2.031, 24.212], [2.984, 3.328, 24.582], [1.283, 9.103, 19.014], [6.472, 0.649, 17.762], [9.985, 3.327, 24.587], [4.736, 0.557, 22.823], [2.866, 10.02, 20.92], [4.851, 4.73, 18.843], [6.765, 7.233, 20.082], [6.512, 10.105, 21.079], [4.905, 5.915, 20.412], [1.101, 8.978, 16.897], [4.738, 5.81, 22.819], [0.595, 2.219, 20.002], [6.484, 3.327, 24.578], [2.758, 1.399, 17.846], [2.984, 9.944, 23.116], [8.218, 5.662, 20.202], [2.991, 6.133, 24.635], [5.759, 1.798, 19.302], [8.238, 0.554, 22.828], [9.911, 9.728, 20.972], [1.352, 6.233, 19.937], [0.179, 2.744, 16.132], [2.986, 0.887, 24.638], [8.478, 3.644, 14.928], [1.234, 0.555, 22.829], [4.734, 3.284, 22.623], [6.486, 9.945, 23.115], [8.912, 6.522, 15.432], [6.488, 6.134, 24.634], [2.984, 9.055, 16.587], [8.242, 3.278, 22.626], [8.239, 5.807, 22.823], [2.532, 6.043, 18.157], [4.701, 0.299, 20.455], [4.735, 2.033, 24.208], [4.739, 7.28, 24.213], [9.987, 6.132, 24.639], [9.988, 4.693, 23.111], [7.841, 10.107, 18.782], [1.238, 7.279, 24.218], [3.355, 1.888, 20.162], [6.489, 8.576, 24.587], [4.397, 1.249, 14.386], [4.737, 8.532, 22.631], [6.484, 0.887, 24.636], [1.333, 4.1, 20.442], [9.201, 1.105, 14.439], [4.889, 4.521, 11.889], [2.226, 4.055, 18.566], [1.789, 3.858, 9.844], [9.01, 2.224, 15.613], [4.971, 3.865, 14.525], [3.882, 6.401, 16.793], [7.987, 9.124, 15.713], [0.002, 8.692, 15.212], [8.114, 4.667, 18.638], [1.112, 7.006, 17.203], [8.491, 2.227, 20.158], [5.815, 7.689, 15.687], [1.664, 0.476, 15.285], [6.684, 5.13, 16.316], [1.546, 1.619, 16.426], [0.559, 10.228, 13.022], [2.794, 2.844, 15.772], [0.224, 5.025, 14.392]]}, "structure_after_r2SCAN": {"cell_angstrom": [10.5, 10.5, 30.0], "elements": "O O O Si O O Si O O Si Si Si O O Si Si O Si O Si O Si Si Si O O Si O Si O O O Si Si O O Si O O Si O O Si O O O O O O O O O O Si O Si Si O O Si O O O O O O O O Si O O O O O O O Hf Hf Hf Hf Hf Hf O Hf O Hf O O O O Hf O Hf O O O Hf O O Hf O O O O O O Hf Hf O O O O Hf Hf O O O O O O O O O O Hf O O O O O Hf Hf Hf Hf O Hf O Hf O O O O O Hf O Ba O Ba V O O O O O O Ba O O Ba V Ba O Ba", "tags": "1001000010000011101111011111001000101000010000101111001100011000011101012112222121111112122211222211221111112121212121112122212122112222121212211111111111111111111", "positions_angstrom": [[2.258, 8.282, 11.518], [1.394, 6.51, 7.616], [8.62, 4.161, 5.358], [1.254, 7.013, 11.286], [8.257, 10.079, 8.898], [5.277, 7.773, 5.83], [3.845, 8.242, 6.398], [9.301, 0.424, 6.796], [8.211, 8.264, 10.86], [4.896, 7.31, 9.108], [1.675, 0.043, 8.984], [8.517, 4.153, 8.486], [9.757, 8.275, 7.53], [2.667, 0.768, 7.947], [8.734, 9.786, 10.426], [7.081, 1.833, 11.197], [4.982, 2.566, 16.677], [6.628, 7.547, 6.684], [4.49, 5.957, 9.815], [3.44, 9.305, 11.047], [5.81, 1.487, 12.138], [9.07, 8.164, 14.933], [4.367, 3.67, 6.401], [6.523, 9.26, 15.202], [10.286, 9.782, 10.686], [7.657, 3.238, 11.821], [8.743, 4.435, 11.474], [4.658, 8.585, 10.236], [2.022, 5.938, 6.233], [6.277, 7.185, 8.251], [5.722, 10.193, 16.264], [3.202, 4.806, 6.266], [3.911, 0.792, 6.936], [8.727, 9.536, 7.447], [8.059, 0.556, 11.236], [3.847, 7.892, 8.002], [8.811, 7.392, 12.096], [3.892, 2.138, 5.978], [4.679, 3.568, 7.99], [0.535, 7.675, 8.336], [0.061, 2.708, 6.527], [6.587, 2.281, 9.706], [7.195, 4.681, 6.028], [7.486, 8.92, 6.616], [1.434, 8.998, 8.58], [0.747, 5.16, 5.516], [-0.051, 7.229, 12.269], [3.81, 9.864, 6.155], [0.48, 6.958, 9.812], [10.234, 4.06, 11.782], [8.479, 8.287, 13.388], [3.979, 10.052, 12.388], [7.202, 4.192, 7.566], [10.064, 4.243, 6.178], [8.207, 5.863, 12.177], [4.292, 2.762, 15.164], [5.148, 2.332, 8.919], [7.341, 6.294, 5.967], [0.371, 0.977, 8.782], [5.093, 0.452, 13.163], [2.546, 0.009, 10.353], [2.702, 7.331, 5.644], [9.688, 4.899, 7.629], [8.979, 2.593, 8.603], [5.714, 4.137, 5.55], [2.05, 5.69, 11.669], [4.063, 2.584, 10.102], [8.388, 4.822, 9.909], [9.943, 1.676, 7.651], [6.184, 9.911, 13.758], [5.21, 1.019, 7.932], [0.477, 0.757, 17.444], [9.922, 1.236, 24.475], [6.502, 5.155, 20.858], [9.373, 7.73, 19.932], [1.173, 3.629, 22.459], [2.926, 5.046, 22.94], [1.173, 2.384, 24.047], [8.179, 7.628, 24.05], [3.979, 3.196, 18.428], [6.425, 5.048, 22.94], [7.972, 9.255, 20.187], [4.875, 10.138, 18.619], [0.717, 8.391, 20.385], [7.792, 2.092, 16.71], [4.575, 8.466, 17.202], [3.888, 7.552, 19.064], [8.184, 8.878, 22.468], [3.116, 5.138, 20.858], [1.175, 6.157, 22.66], [9.926, 10.293, 22.953], [1.176, 8.878, 22.467], [1.562, 0.995, 19.326], [9.848, 4.965, 20.805], [9.929, 8.925, 24.429], [2.924, 8.927, 24.423], [8.174, 2.382, 24.045], [2.922, 3.679, 24.415], [1.261, 9.382, 18.81], [6.381, 0.96, 17.633], [9.923, 3.678, 24.42], [4.674, 0.908, 22.656], [2.769, 10.313, 20.758], [4.786, 5.002, 18.706], [6.732, 7.585, 19.879], [6.446, 10.424, 20.915], [4.85, 6.201, 20.262], [1.128, 9.263, 16.694], [4.676, 6.161, 22.652], [0.486, 2.561, 19.815], [6.422, 3.678, 24.411], [2.62, 1.72, 17.707], [2.922, 10.295, 22.949], [8.181, 6.025, 20.029], [2.929, 6.484, 24.468], [5.658, 2.102, 19.19], [8.176, 0.905, 22.661], [9.894, 10.101, 20.786], [1.289, 6.568, 19.774], [0.092, 2.931, 15.903], [2.924, 1.238, 24.471], [8.439, 3.87, 14.665], [1.172, 0.906, 22.662], [4.672, 3.634, 22.456], [6.424, 10.296, 22.948], [9.003, 6.652, 15.382], [6.426, 6.484, 24.467], [3.028, 9.292, 16.462], [8.18, 3.629, 22.459], [8.177, 6.158, 22.656], [2.485, 6.347, 18.019], [4.617, 0.598, 20.304], [4.673, 2.384, 24.041], [4.677, 7.631, 24.046], [9.925, 6.483, 24.472], [9.926, 5.044, 22.944], [7.793, 10.495, 18.652], [1.176, 7.63, 24.051], [3.226, 2.181, 20.018], [6.427, 8.926, 24.42], [4.388, 1.362, 14.294], [4.675, 8.883, 22.464], [6.422, 1.238, 24.469], [1.249, 4.426, 20.276], [9.032, 1.281, 14.258], [5.044, 4.545, 11.895], [2.15, 4.363, 18.392], [2.065, 4.19, 9.665], [8.9, 2.456, 15.391], [4.953, 3.991, 14.411], [3.878, 6.655, 16.679], [8.075, 9.248, 15.654], [0.036, 8.871, 14.998], [8.086, 4.996, 18.485], [1.117, 7.293, 16.995], [8.371, 2.574, 20.042], [5.882, 7.846, 15.618], [1.601, 0.574, 15.213], [6.716, 5.318, 16.216], [1.446, 1.819, 16.272], [0.447, 10.534, 12.92], [2.692, 3.0, 15.505], [0.352, 5.18, 14.314]]}, "run_times": ["melt and quench of 2 cells with the learned potential PET-MAD, 64 runs (163 atoms): 2,195 to 5,053 s each on 4 vCPUs (AMD EPYC, Intel Xeon).", "r²SCAN relaxation, 128 runs (163 atoms): 127 to 901 s each on 16 vCPUs (AMD EPYC, Intel Xeon).", "HSE06 single point, 4 runs (163 atoms): 440 to 866 s each on 16 vCPUs (AMD EPYC, Intel Xeon)."]}